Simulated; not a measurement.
{"formula": "La2MgNiO6", "space_group": "R-3", "property": "point defect", "of": {"defect": "Cr on Ni's site"}, "method": {"name": "r²SCAN supercell at one k-point, searched from several starting structures in PBEsol, relaxed in VASP, given its energies by single points in our DFT code, corrected for its size, and set against HSE06's band edges", "program": "VASP 6.6.1 for the supercells' structures, with our DFT code for their energies, our DFT code for the band edges and the permittivity, and pydefect 0.10.1 for the correction", "known_error": "Twenty-nine levels of Ti to Cu, nearly all in tetrahedral semiconductors, were 0.2 eV from measured ones on average, but both in gaps of over 3.5 eV were 0.8 too high; formation energies were 0.5 eV off for Schottky and Frenkel pairs, nearly all in halides, and a like calculation of neutral oxygen vacancies was 0.8 eV off. All those tests but the oxygen vacancies' had VASP's energies for the supercells, and not our DFT code's. The cells weren't relaxed again in our DFT code, which would usually change the energies only slightly. A capture's relaxation and emission peak are more sensitive to that."}, "notes": ["Charges from +2 to −2 were calculated, in a supercell of 80 atoms whose images lie 10.8 Å apart. There, at one mean-value k-point, away from Γ, VASP relaxed 23 defect structures with PBEsol, and then, with r²SCAN, the best at each charge that the defect held. A relaxation stops, often at its first step in the second functional, once it is predicted to gain under 4 meV more in the first or 8 meV in the second, and that gain is counted. One that runs out of steps may have up to 50 meV left. The size correction (after Kumagai and Oba) uses a static permittivity of 22 to 27 by axis.", "Where Cr has a partly filled d or f shell, its levels are less sure, since r²SCAN misplaces such a shell.", "The remaining notes are on the crystal's structure and ground state.", "The gap in r²SCAN is typically 20 to 30% too narrow, by our tests."], "structure": {"cell": {"a": 5.474, "c": 13.174}, "sites": [["La", "6c", 0, 0, 0.2508], ["Mg", "3a", 0, 0, 0], ["Ni", "3b", 0, 0, 0.5], ["O", "18f", 0.0152, 0.4572, 0.2475]], "relaxed_in": "r²SCAN", "starting_structure": "a calculated one from the Materials Project"}, "values": {"host_band_gap_eV": 2.67, "stable_charges": [2, 1, 0, -1], "transition_levels": [{"charges": "+2/+1", "above_valence_band_eV": 0.98, "below_conduction_band_eV": 1.7}, {"charges": "+1/0", "above_valence_band_eV": 1.48, "below_conduction_band_eV": 1.2}, {"charges": "0/-1", "above_valence_band_eV": 2.33, "below_conduction_band_eV": 0.35}], "formation_energy_with_fermi_level_at_valence_band_top_eV": {"+2": -2.4, "+1": -1.43, "0": 0.05, "-1": 2.38}, "formation_energy_with_fermi_level_in_mid_gap_eV": -0.09, "growth_for_these_energies": {"favours_the_defect": "most", "chemical_potentials_from_elements_at_0_K_eV": {"Cr": -4.93, "Ni": -1.25}, "in_equilibrium_with": ["solid MgO from the Materials Project", "solid LaNiO₃ from the Materials Project", "solid La₂O₃ from the Materials Project", "solid La₂CrO₆ from the Materials Project"]}, "unpaired_electrons": {"+2": 0, "+1": 1, "0": 2, "-1": 3}, "capture_of_a_carrier": {"charge_before": 0, "captures": "hole", "zero_phonon_line_eV": 1.48, "relaxation_energy_eV": 0.58, "mean_phonon_energy_meV": 71, "huang_rhys_factor": null, "classical_barrier_to_nonradiative_capture_eV": null, "emission_peak_if_radiative_eV": 0.9, "emission_width_at_300_K_eV": 0.51}}, "ground_state": {"method": "r²SCAN", "program": "our DFT code", "energy_above_hull_meV_per_atom": 0, "magnetic_order": "none"}, "notes_on_the_results": {"notes": ["Aligned by the mean electrostatic potential, HSE06's valence-band top lies 0.65 eV below r²SCAN's, and its conduction-band bottom 0.47 eV above r²SCAN's, whose gap is 1.55 eV with the supercell's settings. Unless it is said below, a deep level stays put while those edges move, so its depth changes by that edge's shift.", "The formation energies and levels are from single points in our DFT code with r²SCAN, at the same k-point, on the structures that VASP relaxed: the perfect cell's and the defect's at charges of +2, +1, 0 and −1. The elements' energies are our DFT code's too, as the chemical potentials are. The structures, the spins, the orbitals that decide which states count and the relaxation that follows a capture are VASP's. So are r²SCAN's own gap and band edges above, and the energy by which the perfect crystal traps a carrier, which therefore compares only roughly with the energies here. Any other structure's energy is VASP's, plus the two codes' difference at the nearest of those charges.", "At a charge of +2, it has 6 O at 1.82 Å, where Ni had 6 O at 1.87 Å. At a charge of +1, with one unpaired electron and 88% of the atoms' spin on one Cr, it has 6 O at 1.86 Å, where Ni had 6 O at 1.87 Å. At a charge of 0, with two unpaired electrons and 89% of the atoms' spin on one Cr, it has 6 O at 1.88 to 1.93 Å, where Ni had 6 O at 1.87 Å. At a charge of −1, with three unpaired electrons and 81% of the atoms' spin on one Cr, it has 6 O at 1.94 Å, where Ni had 6 O at 1.87 Å.", "At a charge of 0 the defect can capture a hole from the valence-band top, which frees 1.48 eV. The atoms then move, by 1.9 amu^½ Å in mass-weighted distance, and give 0.58 eV to phonons, so the emission peaks at 0.90 eV. Of that relaxation, 0.26 eV is the correction for the cell's size, mostly for the ions' polarisation beyond it. The motion and its forces are only those within the cell. By the forces that set off that motion, the phonons' mean energy is 71 meV. That makes the band 0.48 eV wide at half its height in the cold, and 0.51 eV at 300 K. The classical barrier to capture and the Huang–Rhys factor are too sensitive to the small forces that were left on the initial structure to be given. Any error in HSE06's gap passes into these energies. Stiff modes rule the phonons' mean energy, so a Huang–Rhys factor made from it would be a lower bound. This isn't the light of a transition within Cr's own d or f shells, which wasn't calculated. In our tests in GaN, this method's emission peaks were 0.15 to 0.9 eV too low.", "O₂ is taken as no richer than at 1000 K and 1 bar, and all else is at 0 K. With the Fermi level less than 1.43 eV above the valence-band top, or less than 0.29 eV below the conduction-band bottom, its energy is below zero, so it would form until it had pushed the Fermi level back.", "The level (0/−1) lies inside r²SCAN's own conduction band, and would leave the gap if it moved with that edge to HSE06's. By this method, the last electron at a charge of −1 is bound hardly more deeply, if at all, than one that traps itself in the perfect crystal, which gains 0.24 eV with its self-interaction avoided. So it may belong or pass to the host, and that charge may not be stable. Only the nearest neighbours are listed, so longer bonds may be left out. The host's Ni may turn high-spin beside a defect, which wasn't sought, so lower states may have been missed. In such a compound of Ni, HSE06's gap may be too wide as well as too narrow, and the levels' depths err with it. The edges' error also passes into the formation energies of charged states, and of those with a shallow or localised carrier."]}, "run_times": {"this_property": ["Our DFT code, r²SCAN single point (10 atoms, 98 k-points): 15 s on 4 vCPUs (Intel Xeon).", "Our DFT code, HSE06 single point with band energies (10 atoms, 98 k-points, bands at 1 k-point): 42 s on 16 vCPUs (Intel Xeon).", "Our DFT code, r²SCAN single point with band energies (10 atoms, 162 k-points, bands at 4 k-points): 8 s on 4 vCPUs (Intel Xeon).", "Our DFT code, r²SCAN DFPT Γ-point phonons, permittivity and Born charges with their ground state (10 atoms, 5×5×5 k-mesh, further k-points of its own for the field's response): 14 s on 16 vCPUs (AMD EPYC).", "pydefect, finite-size charge corrections, 23 runs: 2 to 3 s each on 4 vCPUs (AMD EPYC), summing to 56 s.", "Our DFT code, r²SCAN single point, 5 runs (80 atoms, 1 k-point): from 57 s to 3.3 min (spin-polarised, charged cell) on 4 vCPUs (Intel Xeon), summing to 9.0 min.", "Its runs, timed or not, include those on the perfect crystal, and any on an element, but not those behind its hull of competing phases."]}}